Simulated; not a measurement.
{"material": "amorphous As₁₀Se₆₀Te₃₀", "nominal_atomic_percent": {"As": 10.0, "Se": 60.0, "Te": 30.0}, "how_its_cells_were_made": "A learned potential (a NEP) cooled 6 melts of about 100 atoms (starting temperature 1200 K) at 0.7 K/ps, under 0.3 GPa, and another, PET-MAD, annealed them. VASP, in r²SCAN+rVV10 without spin, then relaxed each glass's atoms and volume at 0 K. The melts were cooled under a load, which was chosen to bring six trial glasses near their measured densities. So fast a quench leaves more disorder than a real glass has, and the composition may really crystallise or unmix.", "cells": 6, "density": {"method": "The volume that VASP's r²SCAN+rVV10 gave after the learned potential's quench.", "known_error": "It was about 4% under the measured density in 32 chalcogenide glasses and films.", "g_per_cm3": 4.84}, "thermal_conductivity": {"method": "Calculated by the harmonic theory of Allen and Feldman, in r²SCAN+rVV10 without spin, by our plane-wave PAW DFT code. That relaxed each cell's atoms again at its volume, to 0.003 eV/Å, and found its force constants by perturbation theory, at 300 eV and Γ. They were interpolated to 4×4×4 wavevectors, with the long-ranged forces of the Born charges. Those forces are left out in cells 3, 4 and 6, where the filled and empty levels at that k-point, which may be a defect's, lie within 0.5 eV, and the levels there are smeared by 0.05 eV. A mode's diffusivity sums its couplings to the others by the heat flux, and we gave that sum's delta function a Gaussian's standard deviation of 0.3 to 0.32 meV, which is four spacings of the lower half of the modes. The modes have Bose–Einstein statistics, and the structure is frozen at every temperature. Anharmonicity, the long free paths of sound waves, any electrons' heat and a film's interfaces are left out.", "known_error": "It usually reads low, and it failed its check on changes. For about 35 chalcogenide glasses and films at room temperature, it gave a median of about 0.75 of the measured value, and 0.6 to 1.15 for eight in ten. Most bulk selenides read about 0.7, as did Ge₂Sb₂Te₅, the best-measured film, while one laboratory's films and two Te-rich glasses mostly read high. It followed the changes among bulk Ge–Ga–Se glasses, but among like tellurides it did worse than assuming none. Other temperatures are unchecked, and many such glasses soften or crystallise below 600 K.", "numerical_tests": "In tests on about ten chalcogenide cells, another k-point moved the value at 300 K by up to 4%, and the recommended 500 eV by about 1% at most. Leaving out the Born charges' forces lowered it by 2 to 6%. VASP's force constants, with our own sum, gave 7% more in one cell. Twice the atoms moved GeSe₂'s by −1 ± 3%.", "cautions": ["Some of these results are doubtful; see the notes after them."], "at_300_k_w_per_m_k": 0.136, "its_standard_error_over_the_cells": 0.004, "by_cell_at_300_k_w_per_m_k": {"1": 0.14, "2": 0.144, "3": 0.138, "4": 0.123, "5": 0.124, "6": 0.146}, "thermal_diffusivity_at_300_k_mm2_per_s": 0.109, "by_temperature_w_per_m_k": {"100 K": 0.127, "150 K": 0.132, "200 K": 0.134, "250 K": 0.135, "300 K": 0.136, "400 K": 0.136, "500 K": 0.136, "600 K": 0.137}, "notes_on_the_results": {"cautions": ["In cell 3, some interpolated modes away from Γ are imaginary, and are left out.", "Cell 6: It had an imaginary mode of 9.5 cm⁻¹ at Γ, and was pushed along that and relaxed again."]}}, "minimum_thermal_conductivity": {"method": "Cahill and Pohl's formula, for comparison, with the speeds of sound from Voigt's averages of VASP's r²SCAN+rVV10 elastic constants. For those a learned potential proposed how the ions follow a strain.", "known_error": "It reads high. For about 35 chalcogenides, the value at 300 K was a median 1.3 times the measured one, and 1.1 to 2.1 for eight in ten. Such cells' Young's moduli average about 14% under the measured ones, so the speeds are probably a little low.", "longitudinal_and_transverse_speeds_km_per_s": [2.09, 1.11], "at_300_k_w_per_m_k": 0.24, "at_high_temperature_w_per_m_k": 0.24}, "thermodynamics": {"method": "Our harmonic sums over the same r²SCAN+rVV10 modes of our DFT code, at constant volume.", "known_error": "They weren't checked against measurements. They leave out anharmonicity, expansion, the glass transition and the configurational entropy.", "heat_capacity_j_per_g_k": {"100 K": 0.206, "150 K": 0.234, "200 K": 0.248, "250 K": 0.254, "300 K": 0.258, "400 K": 0.262, "500 K": 0.264, "600 K": 0.265}, "vibrational_entropy_at_300_k_j_per_k_and_mole_of_atoms": 46.5, "zero_point_energy_mev_per_atom": 21.7}, "vibrations": {"method": "Our sums over the same harmonic r²SCAN+rVV10 modes and Allen–Feldman diffusivities of our DFT code, with the cells pooled. A participation ratio is 1 where all atoms share a mode's energy equally.", "known_error": "They weren't checked against measurements. In four cells of various glasses, VASP's wavenumbers agreed within about 5 cm⁻¹ (root mean square). So small a cell describes the lowest band poorly, and overstates a localised mode's participation ratio.", "columns": ["per cent of the modes", "their mean diffusivity in mm²/s", "per cent of the conductivity at 300 K", "their mean participation ratio at Γ", "per cent of the infrared intensity at Γ, by the Born charges of cells 1, 2 and 5"], "by_wavenumber_per_cm": {"0 to 20": [4.2, 0.372, 14.8, 0.44, 0.7], "20 to 40": [12.0, 0.253, 29.0, 0.49, 3.3], "40 to 60": [13.6, 0.176, 22.7, 0.48, 5.9], "60 to 80": [12.4, 0.125, 14.6, 0.43, 9.7], "80 to 100": [11.1, 0.086, 9.0, 0.37, 10.7], "100 to 120": [7.7, 0.058, 4.1, 0.27, 10.1], "120 to 140": [5.2, 0.033, 1.6, 0.16, 7.6], "140 to 160": [3.4, 0.02, 0.6, 0.08, 10.0], "160 to 180": [3.9, 0.021, 0.7, 0.08, 11.2], "180 to 200": [5.2, 0.018, 0.8, 0.09, 7.2], "200 to 220": [6.8, 0.016, 1.0, 0.1, 8.6], "220 to 240": [6.3, 0.012, 0.7, 0.09, 6.5], "240 to 260": [5.0, 0.008, 0.3, 0.07, 4.6], "260 to 280": [2.9, 0.005, 0.1, 0.05, 3.3], "280 to 300": [0.4, 0.001, 0.0, 0.03, 0.4], "300 to 320": [0.1, 0.0, 0.0, 0.02, 0.0]}}, "dielectric_response": {"method": "Perturbation theory in r²SCAN+rVV10 by our DFT code, on one shifted k-point, with the ions' part from the harmonic modes at Γ. One soft mode can dominate that part in a cell, so these are medians over cells 1, 2 and 5.", "known_error": "These weren't checked against measurements, and defect levels in a quenched cell's gap can inflate them. In 99 chalcogenide cells the electronic constant was a median 6% above that of a method in VASP, and the static one 9%. In cells 1, 2 and 5, the program warned that the k-points may be too few for this response.", "electronic_dielectric_constant": 12.4, "static_dielectric_constant": 26.7, "mean_born_charges_e": {"As": 1.87, "Se": -0.83, "Te": 1.04}}, "run_times": ["r²SCAN+rVV10 relaxation, perturbation theory with a field and Allen–Feldman sums in our DFT code, 3 runs (100 atoms): 1,379 to 2,911 s each on 16 vCPUs (AMD EPYC).", "r²SCAN+rVV10 relaxation, perturbation theory and Allen–Feldman sums in our DFT code, 3 runs (100 atoms): 1,077 to 3,039 s each on 16 vCPUs (AMD EPYC)."]}